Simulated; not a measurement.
{"formula": "CuGaTe2", "space_group": "P3m1", "property": "Seebeck coefficient against doping and temperature", "of": {"carriers": "electrons"}, "method": {"name": "Boltzmann equation at a constant relaxation time, on r²SCAN's bands with spin–orbit coupling and without rVV10", "program": "The DFT code and BoltzTraP2 26.3.1", "known_error": "In our tests on six undoped semimetals at 300 K, it had the wrong sign in four, and missed the measured coefficients by 9 to 177 μV/K. In later tests with the DFT code on ScAs and WSi₂, whose bands overlap by over 1 eV, it had the right signs, and missed their small coefficients by up to 7 μV/K. Our only test on a doped crystal whose bands overlap by over 0.1 eV in r²SCAN was Cu₃SbSe₄, which is really a semiconductor, and there it missed measured coefficients by up to 340 μV/K."}, "notes": ["BoltzTraP2 interpolated the bands from 512 k-points that symmetry leaves distinct, and misses further points near the edges by about 4 meV.", "Each mass is that of one parabolic band with as many electrons and the same conductivity or Seebeck coefficient. Those are of the electrons alone, and count the undoped crystal's own among them.", "The values without an axis are for grains of all orientations side by side.", "While one sign of carrier conducts, the coefficient depends on how the relaxation time changes with energy, and not on its length. The second set of values has scattering in proportion to the density of states, which in doped crystals missed measurements by more, nearly always falling short, and sometimes had the wrong sign. Among undoped semimetals it had the measured sign in CoSi, NbP, NbAs, TaAs and ScAs, but on r²SCAN's bands not in Fe₂VAl.", "Doping only moves the Fermi level in the static crystal's bands, which is crude at 10²¹ per cm³. Phonon drag and polarons are left out, and whether the crystal can be so doped or so heated isn't calculated.", "The remaining notes are on the crystal's structure and ground state.", "r²SCAN+rVV10 puts Cu's and Ag's filled d levels too high, so such a compound's gap is typically 0.6 to 1.1 eV too narrow, and can close."], "caution": "Some of these results are doubtful; see the notes after them.", "values": {"net_doping_per_cm3": [1e+18, 1e+19, 1e+20, 1e+21], "seebeck_coefficient_microvolt_per_K": {"300 K": [-43, -45, -55, -54], "600 K": [-72, -73, -82, -88], "900 K": [-80, -81, -89, -105]}, "seebeck_coefficient_with_scattering_by_density_of_states_microvolt_per_K": {"300 K": [-20, -22, -30, -28], "600 K": [-17, -18, -26, -50], "900 K": [-16, -17, -23, -58]}, "seebeck_coefficient_by_axis_microvolt_per_K": {"a": {"300 K": [-40, -42, -55, -56], "600 K": [-66, -67, -79, -93], "900 K": [-74, -75, -85, -109]}, "c": {"300 K": [-53, -54, -55, -44], "600 K": [-92, -92, -93, -72], "900 K": [-106, -106, -107, -91]}}, "conductivity_over_relaxation_time_1e18_per_ohm_m_s": {"300 K": [23, 23, 26, 72], "600 K": [31, 31, 33, 72], "900 K": [39, 39, 41, 74]}, "conductivity_over_relaxation_time_by_axis_1e18_per_ohm_m_s": {"a": {"300 K": [26, 26, 29, 84], "600 K": [36, 36, 39, 85], "900 K": [47, 47, 50, 89]}, "c": {"300 K": [18, 18, 20, 48], "600 K": [20, 20, 22, 46], "900 K": [23, 23, 25, 45]}}, "undoped_seebeck_coefficient_microvolt_per_K": {"300 K": -43, "600 K": -72, "900 K": -80}, "undoped_seebeck_coefficient_with_scattering_by_density_of_states_microvolt_per_K": {"300 K": -20, "600 K": -17, "900 K": -16}, "undoped_seebeck_coefficient_by_axis_microvolt_per_K": {"a": {"300 K": -40, "600 K": -66, "900 K": -74}, "c": {"300 K": -53, "600 K": -92, "900 K": -106}}, "undoped_conductivity_over_relaxation_time_1e18_per_ohm_m_s": {"300 K": 23, "600 K": 31, "900 K": 39}, "undoped_conductivity_over_relaxation_time_by_axis_1e18_per_ohm_m_s": {"a": {"300 K": 26, "600 K": 36, "900 K": 47}, "c": {"300 K": 18, "600 K": 20, "900 K": 23}}, "undoped_carriers_of_each_sign_per_cm3": {"300 K": 1.6e+20, "600 K": 2.5e+20, "900 K": 3.6e+20}, "fermi_level_above_the_conduction_band_bottom_eV": {"300 K": [0.07, 0.07, 0.08, 0.21], "600 K": [0.06, 0.06, 0.08, 0.19], "900 K": [0.05, 0.05, 0.06, 0.18]}, "conductivity_mass_in_electron_masses": {"300 K": [0.34, 0.34, 0.34, 0.39], "600 K": [0.37, 0.37, 0.38, 0.42], "900 K": [0.41, 0.41, 0.41, 0.45]}, "seebeck_mass_in_electron_masses": {"300 K": [1.7, 1.7, 1.7, 1.9], "600 K": [1.8, 1.8, 1.8, 1.8], "900 K": [1.8, 1.8, 1.8, 1.8]}, "highest_power_factor_over_relaxation_time_1e10_W_per_m_K2_s": {"300 K": 21, "600 K": 56, "900 K": 82}, "doping_at_that_power_factor_per_cm3": {"300 K": 9e+20, "600 K": 1e+21, "900 K": 1e+21}, "seebeck_coefficient_at_that_power_factor_microvolt_per_K": {"300 K": -57, "600 K": -88, "900 K": -105}, "overlap_of_these_bands_eV": 0.18}, "structure": {"cell": {"a": 4.24, "c": 6.964}, "sites": [["Cu", "1a", 0, 0, 0], ["Ga", "1b", "1/3", "2/3", 0.4562], ["Te", "1a", 0, 0, 0.626], ["Te", "1b", "1/3", "2/3", 0.0898]], "relaxed_in": "r²SCAN+rVV10", "starting_structure": "a calculated one from the Alexandria database"}, "ground_state": {"method": "r²SCAN+rVV10", "program": "dft", "energy_above_hull_meV_per_atom": 76, "magnetic_order": "none"}, "notes_on_the_results": {"notes": ["The undoped crystal's own electrons and holes change the coefficient by 10 μV/K or more up to 10²⁰ per cm³ at 300 K, up to 10²¹ at 600 K and up to 10²¹ at 900 K, and the second set's often at heavier doping and lower temperature too. Those values hang on the overlap, and on giving electrons and holes the same relaxation time. r²SCAN can close a real gap.", "The bands have an overlap of 0.18 eV, against an overlap of 0.21 eV without spin–orbit coupling. A narrow gap or an overlap can change much with the method, and these results with it.", "Within 0.3 eV of their bottom, the conduction bands have minima at a point near k = (0.41, 0, 0.3) (6 valleys) and at a point near k = (0.07, 0.05, 0) (6 valleys, in one spin–orbit branch, 0.07 eV higher). Here k is in the reciprocal axes of the conventional cell. Valleys with a barrier of under 15 meV between them count as one. Where the coupling parts the spins, a valley that is named for a point may lie beside it.", "If the real crystal has a gap, even HSE06 may leave it too narrow or closed, since the structure was relaxed without one, which can move the bonds that set it.", "The undoped values hang on the overlap, and the coefficient above all on the assumption that electrons and holes have the same relaxation time.", "The highest power factor is sought among the dopings of 10¹⁷ to 10²¹ per cm³ that give the coefficient the carriers' own sign, and leave the Fermi level within 0.5 eV of the overlap. At 600 and 900 K it is still rising at one of those limits. At 300 and 600 K its coefficient is under 100 μV/K in size, so the carriers' own conduction of heat would leave a poor thermoelectric.", "The remaining notes are on the crystal's structure and ground state.", "The crystal lies 76 meV per atom above another structure of this formula, a measured one (COD 1542204) in space group I-42d."]}, "run_times": {"this_property": ["r²SCAN single point, 2 runs (4 atoms): 5 s (108 k-points) and 66 s (2,304 k-points) on 4 vCPUs (Intel Xeon).", "r²SCAN single point with band energies, 3 runs (4 atoms, 450 k-points): from 9 s (bands at 24 k-points) to 46 s (bands at 231 k-points) on 4 vCPUs (Intel Xeon), summing to 66 s.", "r²SCAN single point with band energies (4 atoms, 450 k-points, bands at 824 k-points): 10 s on 16 vCPUs (AMD EPYC).", "r²SCAN+SOC single point with band energies, 4 runs (4 atoms, 576 k-points): from 9 s (bands at 63 k-points) to 21 s (bands at 56 k-points) on 16 vCPUs, summing to 59 s.", "BoltzTraP2, band interpolation and Boltzmann transport (4 atoms, 10 bands, 512 irreducible k-points): 57 s on 4 vCPUs (AMD EPYC).", "BoltzTraP2, band interpolation and search for valleys (4 atoms, 10 bands, 512 irreducible k-points): 44 s on 4 vCPUs (AMD EPYC).", "Together these used 34 vCPU-minutes."]}}